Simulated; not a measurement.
{"formula": "Sr6Co3FeO12", "space_group": "C2", "property": "band gap", "method": {"name": "HSE06, without phonons or spin–orbit coupling", "program": "dft", "known_error": "In our tests on 44 magnetic insulators of 3d metals, HSE06 missed the measured gap, mostly an edge of absorption, by 0.7 eV on average, and was usually too wide."}, "notes": ["Those differ slightly, which adds to the error of any difference between the runs, and can by itself fail a check.", "The least direct gap is taken within one spin.", "Excitations within a partly filled d shell can absorb light far below this gap.", "Coordinates of k are in the reciprocal axes of the conventional cell.", "The remaining notes are on the crystal's structure and ground state.", "r²SCAN+U can choose the wrong magnetic order, or give one to a crystal that really has none.", "With a U, an order of the d orbitals can distort a crystal far more than it really does."], "caution": "Some of these results are doubtful; see the notes after them.", "structure": {"cell": {"a": 9.361, "b": 9.589, "c": 6.425, "beta": 95.77}, "sites": [["Sr", "2a", 0, 0, 0], ["Sr", "2b", 0, 0.2367, 0.5], ["Sr", "4c", 0.1841, 0.5537, 0.6312], ["Sr", "4c", 0.1844, 0.682, 0.1302], ["Co", "2a", 0, 0.3767, 0], ["Co", "4c", 0.2494, 0.866, 0.7507], ["Fe", "2b", 0, 0.8656, 0.5], ["O", "4c", 0.0442, 0.7689, 0.7689], ["O", "4c", 0.0447, 0.4646, 0.2655], ["O", "4c", 0.127, 0.0235, 0.649], ["O", "4c", 0.1271, 0.2104, 0.1557], ["O", "4c", 0.2279, 0.8056, 0.4712], ["O", "4c", 0.2303, 0.4284, 0.9722]], "relaxed_in": "r²SCAN+U (U = 2.3 eV on Co and 2.5 eV on Fe)", "starting_structure": "a guess, made by putting other elements into another crystal's structure, and relaxing or resizing it with learned potentials"}, "values": {"band_gap_eV": 2.69, "gap_type": "between opposite spins", "valence_top_at": "zone-boundary point k = (0, 1, 0)", "conduction_bottom_at": "zone-boundary point k = (0, 1, 0)", "least_direct_gap_eV": 2.74, "least_direct_gap_at": "Γ", "sizes_of_the_largest_moments_within_atomic_spheres_μB": {"Fe": 3.92, "Co": 2.97, "O": 0.2}}, "ground_state": {"method": "r²SCAN+U", "program": "dft", "energy_above_hull_meV_per_atom": 52, "band_gap_eV": 1.16, "magnetic_order": "ferromagnetic", "kind_of_order_is_decided_in_this_method": false}, "notes_on_the_results": {"notes": ["In HSE06's run a moment on Co fell from 1.80 to 0.01 μB. In many like cases that we examined, a state that kept its moment lay lower in HSE06, so this gap may be a higher state's, and far off.", "The valence top is in the majority spin, and the conduction bottom in the other.", "The moments change markedly in HSE06: one on Co is 0.01 μB, against 1.80 μB in r²SCAN+U.", "HSE06's run for the gap ends with other moments than the ground state's: the net moment per formula unit goes from 13.00 to 9.00 μB.", "The remaining notes are on the crystal's structure and ground state.", "The crystal's relaxation began in space group R32 with 22 atoms in the primitive cell, and didn't keep that symmetry.", "The crystal lies 52 meV per atom above another structure of this formula, one built by analogy with a form of Ca₆Co₃FeO₁₂, in space group R32.", "The magnetic order is undecided, since the lowest states are too close to rank with confidence.", "The gap depends on the order: in r²SCAN+U and on the same k-points, another state, with opposed spins and no net moment, has a gap that is 0.10 eV wider."]}, "run_times": {"this_property": ["HSE06 single point with band energies (22 atoms, 30 k-points, bands at 4 k-points, spin-polarised): 2.9 min on 16 vCPUs (AMD EPYC).", "PBEsol+U single point, 3 runs (22 atoms, 12 k-points, spin-polarised): 20 to 24 s each on 4 vCPUs (AMD EPYC), summing to 66 s.", "PBEsol+U search for the lowest filling of the orbitals (22 atoms, 12 k-points, spin-polarised, light settings): 2.2 min on 4 vCPUs (AMD EPYC).", "PBEsol+U single point, 3 runs (22 atoms, 12 k-points, spin-polarised): 35 to 53 s each on 4 vCPUs (AMD EPYC), summing to 2.2 min.", "HSE06 single point with band energies (22 atoms, 30 k-points, bands at 4 k-points, spin-polarised): 15 min on 16 vCPUs (AMD EPYC).", "Together these used 5.2 vCPU-hours."]}}